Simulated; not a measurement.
{"material": "amorphous Al₀.₉B₀.₁O₀.₆N₀.₆ on GaN", "family": "amorphous insulators on GaN and silicon carbide", "design": {"channel": "GaN", "host": "Al", "guest": "B", "share": 0.1, "nitrogen": 0.5}, "what": "one periodic stack of amorphous Al₀.₉B₀.₁O₀.₆N₀.₆ and GaN(0001), with two interfaces", "formula": "Al58Ga120B6H18N162O42", "method": "Quenched from the melt with the learned potential PET-MAD, and partly relaxed in r²SCAN with the channel's inner planes held. The barriers use this stack's line-up, HSE06 edges for the channel, and dielectric-dependent PBE0 edges for the vibrating glass. The channel is two mirrored halves, whose backs are capped with hydrogen and face each other across a gap.", "check_against_measurements": {"summary": "Barriers for holes were compared with 18 photoemission values from three groups, mostly of simple oxides on GaN. A change of insulator within one group's values was 0.63 eV off, against 1.03 eV for predicting no change, but among the metal oxides alone it was hardly better than predicting no change. Barriers for electrons failed the same check (1.6 eV off, no better than no change), and oxynitrides, the interface's own dipole and the other properties are unchecked.", "properties": {"barrier for holes": {"bar": "missed, with an error in a change of 0.63 eV, where 0.5 was allowed and predicting no change gives 1.03", "least_change_taken_as_resolved": "0.65 eV"}}, "failed": {"barrier for electrons": "an error in a change of 1.63 eV, against a bar of 0.50 and 1.60 for predicting no change"}}, "known_limit": "Against 12 measured cases on GaN and SiC, ten of this method's conduction edges were within about 0.8 eV, as often high as low. MgO's was about 3 eV too low, and that of an oxide of Al and Ti 1.5 eV too high. So a change in the barrier for electrons between insulators was no better than predicting none.", "caveats": ["By our own rule, a cell is partly crystallised if its cations' strongest Bragg peak is over half a perfect crystal's. Glassy ones have 0.15 to 0.4 of it, and some lie between.", "The hybrid's gaps of these glasses can miss those of real films by about 2 eV either way. Silica's is 9.9 eV against a measured 8.9 (Afanas'ev and Stesmans, 2000), and MgO's barriers on GaN are 2.3 eV for holes and 0.1 for electrons, against a measured 1.2 and 2.8 (Supardan and colleagues, 2019)."], "against_photoemission": "This very pair wasn't compared. In the check's Al₂O₃ on GaN, the insulator's conduction edge over the channel's valence edge is 0.13 eV above the median of 3 series of measurements (whose values span 0.8 eV), and the barrier for holes is within 0.1 eV of the median of 2 series of measurements (whose values span 0.8 eV). Nitrogen moves the valence edge, and this design may miss by another amount.", "quench_ps": 13.8, "partly_crystallised": false, "strongest_bragg_peak_of_the_cations": 0.265, "barriers_ev": {"electrons": 1.631, "holes": 0.19}, "r2scan_gap_at_one_k_point_ev": 1.356, "largest_force_left_ev_angstrom": 0.722, "structure_from_learned_potential": {"lattice_angstrom": [[9.567, 5.524, 0.0], [-9.567, 5.524, 0.0], [0.0, 0.0, 45.853]], "sites_fractional": [["Ga", 0.9956, 0.4984, 0.6134], ["Ga", 0.158, 0.8312, 0.6114], ["Ga", 0.9929, 0.9978, 0.6122], ["Ga", 0.1615, 0.3299, 0.6109], ["Ga", 0.3258, 0.6639, 0.6111], ["Ga", 0.327, 0.1621, 0.612], ["Ga", 0.4945, 0.498, 0.6105], ["Ga", 0.6609, 0.8316, 0.6104], ["Ga", 0.4961, 0.9976, 0.611], ["Ga", 0.6595, 0.3304, 0.6121], ["Ga", 0.8272, 0.6652, 0.6121], ["Ga", 0.8269, 0.1628, 0.614], ["N", 0.1572, 0.6635, 0.5979], ["N", 0.3273, 0.9967, 0.5976], ["N", 0.1616, 0.1628, 0.5975], ["N", 0.3266, 0.4964, 0.5972], ["N", 0.4951, 0.8319, 0.5964], ["N", 0.4939, 0.3295, 0.5976], ["N", 0.6622, 0.6637, 0.597], ["N", 0.829, 0.9985, 0.597], ["N", 0.6633, 0.1673, 0.5982], ["N", 0.8284, 0.497, 0.5994], ["N", 0.9927, 0.8308, 0.5976], ["N", 0.9948, 0.3328, 0.5994], ["Ga", 0.1654, 0.6662, 0.5553], ["Ga", 0.3328, 0.9997, 0.5552], ["Ga", 0.166, 0.1658, 0.5552], ["Ga", 0.3326, 0.4997, 0.5549], ["Ga", 0.4998, 0.8334, 0.5547], ["Ga", 0.4992, 0.3326, 0.5551], ["Ga", 0.6665, 0.6667, 0.5549], ["Ga", 0.8331, 0.0, 0.5552], ["Ga", 0.6667, 0.1667, 0.5556], ["Ga", 0.8329, 0.4996, 0.5558], ["Ga", 0.9991, 0.8334, 0.5552], ["Ga", 0.9989, 0.3332, 0.5559], ["N", 0.0, 0.5, 0.5413], ["N", 0.1667, 0.8333, 0.5413], ["N", 0.0, 0.0, 0.5413], ["N", 0.1667, 0.3333, 0.5413], ["N", 0.3333, 0.6667, 0.5413], ["N", 0.3333, 0.1667, 0.5413], ["N", 0.5, 0.5, 0.5413], ["N", 0.6667, 0.8333, 0.5413], ["N", 0.5, 0.0, 0.5413], ["N", 0.6667, 0.3333, 0.5413], ["N", 0.8333, 0.6667, 0.5413], ["N", 0.8333, 0.1667, 0.5413], ["Ga", 0.0, 0.5, 0.4986], ["Ga", 0.1667, 0.8333, 0.4986], ["Ga", 0.0, 0.0, 0.4986], ["Ga", 0.1667, 0.3333, 0.4986], ["Ga", 0.3333, 0.6667, 0.4986], ["Ga", 0.3333, 0.1667, 0.4986], ["Ga", 0.5, 0.5, 0.4986], ["Ga", 0.6667, 0.8333, 0.4986], ["Ga", 0.5, 0.0, 0.4986], ["Ga", 0.6667, 0.3333, 0.4986], ["Ga", 0.8333, 0.6667, 0.4986], ["Ga", 0.8333, 0.1667, 0.4986], ["N", 0.1667, 0.6667, 0.4847], ["N", 0.3333, 1.0, 0.4847], ["N", 0.1667, 0.1667, 0.4847], ["N", 0.3333, 0.5, 0.4847], ["N", 0.5, 0.8333, 0.4847], ["N", 0.5, 0.3333, 0.4847], ["N", 0.6667, 0.6667, 0.4847], ["N", 0.8333, 1.0, 0.4847], ["N", 0.6667, 0.1667, 0.4847], ["N", 0.8333, 0.5, 0.4847], ["N", 0.0, 0.8333, 0.4847], ["N", 1.0, 0.3333, 0.4847], ["Ga", 0.1667, 0.6667, 0.442], ["Ga", 0.3333, 1.0, 0.442], ["Ga", 0.1667, 0.1667, 0.442], ["Ga", 0.3333, 0.5, 0.442], ["Ga", 0.5, 0.8333, 0.442], ["Ga", 0.5, 0.3333, 0.442], ["Ga", 0.6667, 0.6667, 0.442], ["Ga", 0.8333, 1.0, 0.442], ["Ga", 0.6667, 0.1667, 0.442], ["Ga", 0.8333, 0.5, 0.442], ["Ga", 0.0, 0.8333, 0.442], ["Ga", 1.0, 0.3333, 0.442], ["N", 0.0, 0.5, 0.428], ["N", 0.1667, 0.8333, 0.428], ["N", 0.0, 0.0, 0.428], ["N", 0.1667, 0.3333, 0.428], ["N", 0.3333, 0.6667, 0.428], ["N", 0.3333, 0.1667, 0.428], ["N", 0.5, 0.5, 0.428], ["N", 0.6667, 0.8333, 0.428], ["N", 0.5, 0.0, 0.428], ["N", 0.6667, 0.3333, 0.428], ["N", 0.8333, 0.6667, 0.428], ["N", 0.8333, 0.1667, 0.428], ["Ga", 0.0, 0.5, 0.3853], ["Ga", 0.1667, 0.8333, 0.3853], ["Ga", 0.0, 0.0, 0.3853], ["Ga", 0.1667, 0.3333, 0.3853], ["Ga", 0.3333, 0.6667, 0.3853], ["Ga", 0.3333, 0.1667, 0.3853], ["Ga", 0.5, 0.5, 0.3853], ["Ga", 0.6667, 0.8333, 0.3853], ["Ga", 0.5, 0.0, 0.3853], ["Ga", 0.6667, 0.3333, 0.3853], ["Ga", 0.8333, 0.6667, 0.3853], ["Ga", 0.8333, 0.1667, 0.3853], ["N", 0.1667, 0.6667, 0.3714], ["N", 0.3333, 1.0, 0.3714], ["N", 0.1667, 0.1667, 0.3714], ["N", 0.3333, 0.5, 0.3714], ["N", 0.5, 0.8333, 0.3714], ["N", 0.5, 0.3333, 0.3714], ["N", 0.6667, 0.6667, 0.3714], ["N", 0.8333, 1.0, 0.3714], ["N", 0.6667, 0.1667, 0.3714], ["N", 0.8333, 0.5, 0.3714], ["N", 0.0, 0.8333, 0.3714], ["N", 1.0, 0.3333, 0.3714], ["H", 0.3333, 1.0, 0.3491], ["H", 0.1667, 0.1667, 0.3491], ["H", 0.3333, 0.5, 0.3491], ["H", 0.5, 0.8333, 0.3491], ["H", 0.6667, 0.6667, 0.3491], ["H", 0.6667, 0.1667, 0.3491], ["H", 0.8333, 0.5, 0.3491], ["H", 0.0, 0.8333, 0.3491], ["H", 1.0, 0.3333, 0.3491], ["Ga", 0.0081, 0.5109, 0.9992], ["Ga", 0.183, 0.8394, 0.0028], ["Ga", 0.0098, 0.0042, 0.0072], ["Ga", 0.1723, 0.343, 0.9968], ["Ga", 0.3434, 0.6711, 0.9971], ["Ga", 0.3459, 0.1738, 0.9993], ["Ga", 0.515, 0.509, 0.9973], ["Ga", 0.6747, 0.8372, 0.0016], ["Ga", 0.5161, 0.0052, 0.0011], ["Ga", 0.6745, 0.3355, 0.0012], ["Ga", 0.8418, 0.668, 0.002], ["Ga", 0.8513, 0.1801, 0.9984], ["N", 0.1786, 0.6711, 0.0146], ["N", 0.3473, 0.0094, 0.0148], ["N", 0.1764, 0.1745, 0.0122], ["N", 0.3442, 0.5041, 0.0119], ["N", 0.5071, 0.8345, 0.0143], ["N", 0.5083, 0.3407, 0.0134], ["N", 0.6766, 0.6722, 0.0146], ["N", 0.8427, 0.0067, 0.0135], ["N", 0.6806, 0.172, 0.0145], ["N", 0.8394, 0.5025, 0.0149], ["N", 0.0114, 0.8373, 0.0141], ["N", 0.0116, 0.3444, 0.0144], ["Ga", 0.1683, 0.6657, 0.0567], ["Ga", 0.3359, 0.0019, 0.057], ["Ga", 0.1704, 0.1708, 0.0568], ["Ga", 0.3349, 0.501, 0.0552], ["Ga", 0.4993, 0.8324, 0.0567], ["Ga", 0.5015, 0.3352, 0.0563], ["Ga", 0.6666, 0.6662, 0.0569], ["Ga", 0.8326, 0.0013, 0.0573], ["Ga", 0.6686, 0.1674, 0.0568], ["Ga", 0.8344, 0.4994, 0.0571], ["Ga", 0.0011, 0.8322, 0.0579], ["Ga", 0.0016, 0.335, 0.0563], ["N", 0.0, 0.5, 0.0706], ["N", 0.1667, 0.8333, 0.0706], ["N", 0.0, 0.0, 0.0706], ["N", 0.1667, 0.3333, 0.0706], ["N", 0.3333, 0.6667, 0.0706], ["N", 0.3333, 0.1667, 0.0706], ["N", 0.5, 0.5, 0.0706], ["N", 0.6667, 0.8333, 0.0706], ["N", 0.5, 0.0, 0.0706], ["N", 0.6667, 0.3333, 0.0706], ["N", 0.8333, 0.6667, 0.0706], ["N", 0.8333, 0.1667, 0.0706], ["Ga", 0.0, 0.5, 0.1133], ["Ga", 0.1667, 0.8333, 0.1133], ["Ga", 0.0, 0.0, 0.1133], ["Ga", 0.1667, 0.3333, 0.1133], ["Ga", 0.3333, 0.6667, 0.1133], ["Ga", 0.3333, 0.1667, 0.1133], ["Ga", 0.5, 0.5, 0.1133], ["Ga", 0.6667, 0.8333, 0.1133], ["Ga", 0.5, 0.0, 0.1133], ["Ga", 0.6667, 0.3333, 0.1133], ["Ga", 0.8333, 0.6667, 0.1133], ["Ga", 0.8333, 0.1667, 0.1133], ["N", 0.1667, 0.6667, 0.1272], ["N", 0.3333, 1.0, 0.1272], ["N", 0.1667, 0.1667, 0.1272], ["N", 0.3333, 0.5, 0.1272], ["N", 0.5, 0.8333, 0.1272], ["N", 0.5, 0.3333, 0.1272], ["N", 0.6667, 0.6667, 0.1272], ["N", 0.8333, 1.0, 0.1272], ["N", 0.6667, 0.1667, 0.1272], ["N", 0.8333, 0.5, 0.1272], ["N", 0.0, 0.8333, 0.1272], ["N", 1.0, 0.3333, 0.1272], ["Ga", 0.1667, 0.6667, 0.1699], ["Ga", 0.3333, 1.0, 0.1699], ["Ga", 0.1667, 0.1667, 0.1699], ["Ga", 0.3333, 0.5, 0.1699], ["Ga", 0.5, 0.8333, 0.1699], ["Ga", 0.5, 0.3333, 0.1699], ["Ga", 0.6667, 0.6667, 0.1699], ["Ga", 0.8333, 1.0, 0.1699], ["Ga", 0.6667, 0.1667, 0.1699], ["Ga", 0.8333, 0.5, 0.1699], ["Ga", 0.0, 0.8333, 0.1699], ["Ga", 1.0, 0.3333, 0.1699], ["N", 0.0, 0.5, 0.1839], ["N", 0.1667, 0.8333, 0.1839], ["N", 0.0, 0.0, 0.1839], ["N", 0.1667, 0.3333, 0.1839], ["N", 0.3333, 0.6667, 0.1839], ["N", 0.3333, 0.1667, 0.1839], ["N", 0.5, 0.5, 0.1839], ["N", 0.6667, 0.8333, 0.1839], ["N", 0.5, 0.0, 0.1839], ["N", 0.6667, 0.3333, 0.1839], ["N", 0.8333, 0.6667, 0.1839], ["N", 0.8333, 0.1667, 0.1839], ["Ga", 0.0, 0.5, 0.2266], ["Ga", 0.1667, 0.8333, 0.2266], ["Ga", 0.0, 0.0, 0.2266], ["Ga", 0.1667, 0.3333, 0.2266], ["Ga", 0.3333, 0.6667, 0.2266], ["Ga", 0.3333, 0.1667, 0.2266], ["Ga", 0.5, 0.5, 0.2266], ["Ga", 0.6667, 0.8333, 0.2266], ["Ga", 0.5, 0.0, 0.2266], ["Ga", 0.6667, 0.3333, 0.2266], ["Ga", 0.8333, 0.6667, 0.2266], ["Ga", 0.8333, 0.1667, 0.2266], ["N", 0.1667, 0.6667, 0.2405], ["N", 0.3333, 1.0, 0.2405], ["N", 0.1667, 0.1667, 0.2405], ["N", 0.3333, 0.5, 0.2405], ["N", 0.5, 0.8333, 0.2405], ["N", 0.5, 0.3333, 0.2405], ["N", 0.6667, 0.6667, 0.2405], ["N", 0.8333, 1.0, 0.2405], ["N", 0.6667, 0.1667, 0.2405], ["N", 0.8333, 0.5, 0.2405], ["N", 0.0, 0.8333, 0.2405], ["N", 1.0, 0.3333, 0.2405], ["H", 0.3333, 1.0, 0.2628], ["H", 0.1667, 0.1667, 0.2628], ["H", 0.3333, 0.5, 0.2628], ["H", 0.5, 0.8333, 0.2628], ["H", 0.6667, 0.6667, 0.2628], ["H", 0.6667, 0.1667, 0.2628], ["H", 0.8333, 0.5, 0.2628], ["H", 0.0, 0.8333, 0.2628], ["H", 1.0, 0.3333, 0.2628], ["Al", 0.1841, 0.995, 0.7445], ["B", 0.897, 0.5559, 0.7865], ["O", 0.8378, 0.6739, 0.962], ["Al", 0.4962, 0.2123, 0.84], ["Al", 0.3766, 0.3043, 0.7871], ["Al", 0.2104, 0.4682, 0.7673], ["O", 0.0985, 0.9593, 0.8734], ["Al", 0.7169, 0.7125, 0.9433], ["Al", 0.6942, 0.1733, 0.9458], ["O", 0.1325, 0.9853, 0.7065], ["Al", 0.8143, 0.6765, 0.7211], ["Al", 0.1848, 0.6889, 0.9444], ["N", 0.0202, 0.6449, 0.8024], ["N", 0.357, 0.2183, 0.8593], ["Al", 0.9903, 0.6815, 0.6691], ["O", 0.445, 0.6422, 0.7019], ["Al", 0.6593, 0.9918, 0.6652], ["O", 0.4932, 0.3065, 0.9095], ["Al", 0.6853, 0.3246, 0.8916], ["N", 0.9348, 0.1029, 0.9018], ["Al", 0.9159, 0.6419, 0.9288], ["N", 0.1561, 0.8338, 0.6543], ["Al", 0.4712, 0.9554, 0.7154], ["Al", 0.783, 0.0953, 0.7757], ["N", 0.009, 0.1632, 0.707], ["Al", 0.3234, 0.8307, 0.6619], ["Al", 0.2736, 0.6323, 0.7081], ["N", 0.5854, 0.6662, 0.7507], ["O", 0.4925, 0.2491, 0.8016], ["N", 0.3685, 0.4453, 0.7557], ["O", 0.6902, 0.1889, 0.9086], ["Al", 0.8673, 0.9277, 0.8249], ["Al", 0.5312, 0.846, 0.9427], ["N", 0.6881, 0.33, 0.8519], ["N", 0.2814, 0.6187, 0.8863], ["Al", 0.6514, 0.5007, 0.6669], ["O", 0.9149, 0.5058, 0.7575], ["N", 0.3405, 0.4297, 0.9041], ["Al", 0.3135, 0.8114, 0.7683], ["Al", 0.3154, 0.1682, 0.9209], ["B", 0.3072, 0.5179, 0.892], ["Al", 0.983, 0.2614, 0.8757], ["O", 0.8597, 0.2118, 0.7423], ["Al", 0.9359, 0.9371, 0.8897], ["O", 0.3502, 0.3602, 0.7023], ["O", 0.8112, 0.1573, 0.8607], ["Al", 0.71, 0.1815, 0.8356], ["N", 0.8717, 0.2049, 0.9571], ["N", 0.3343, 0.6791, 0.6514], ["Al", 0.1907, 0.8801, 0.8899], ["N", 0.4874, 0.4974, 0.6528], ["O", 0.7399, 0.9322, 0.7576], ["O", 0.4862, 0.1209, 0.7048], ["O", 0.2982, 0.7593, 0.8063], ["Al", 0.0654, 0.6667, 0.7439], ["N", 0.5367, 0.5248, 0.9546], ["Al", 0.4408, 0.3912, 0.8765], ["Al", 0.7448, 0.7772, 0.7728], ["N", 0.7192, 0.7609, 0.8114], ["Al", 0.1577, 0.9974, 0.6676], ["O", 0.6686, 0.3184, 0.9604], ["Al", 0.3795, 0.8991, 0.8323], ["Al", 0.9884, 0.1606, 0.6672], ["O", 0.1138, 0.29, 0.8503], ["Al", 0.4756, 0.1495, 0.7439], ["O", 0.6703, 0.8282, 0.9605], ["O", 0.6159, 0.9416, 0.7036], ["N", 0.0936, 0.7069, 0.91], ["O", 0.9844, 0.5214, 0.657], ["Al", 0.7461, 0.014, 0.8873], ["O", 0.9738, 0.6744, 0.7089], ["O", 0.3088, 0.8558, 0.8682], ["N", 0.654, 0.8234, 0.6526], ["O", 0.3755, 0.16, 0.9597], ["B", 0.1698, 0.3329, 0.8227], ["N", 0.7928, 0.9006, 0.8619], ["Al", 0.8183, 0.3475, 0.7355], ["N", 0.9913, 0.9917, 0.6549], ["B", 0.9876, 0.4585, 0.6845], ["N", 0.738, 0.2009, 0.797], ["O", 0.1578, 0.2998, 0.6521], ["O", 0.226, 0.848, 0.9632], ["N", 0.2109, 0.2316, 0.8088], ["Al", 0.0924, 0.564, 0.8861], ["N", 0.0169, 0.5443, 0.9582], ["N", 0.3536, 0.6758, 0.9533], ["N", 0.1849, 0.4527, 0.8067], ["O", 0.8509, 0.7155, 0.7579], ["Al", 0.0087, 0.3863, 0.9445], ["N", 0.4578, 0.9764, 0.7538], ["O", 0.6489, 0.5309, 0.7059], ["O", 0.6479, 0.2957, 0.749], ["O", 0.0336, 0.009, 0.7548], ["Al", 0.6817, 0.5806, 0.822], ["N", 0.8247, 0.1438, 0.6544], ["Al", 0.4272, 0.7983, 0.8804], ["O", 0.8369, 0.639, 0.85], ["N", 0.754, 0.4958, 0.9102], ["Al", 0.3501, 0.4973, 0.9428], ["O", 0.146, 0.1094, 0.9321], ["Al", 0.1985, 0.0807, 0.839], ["Al", 0.9746, 0.9897, 0.7175], ["Al", 0.7479, 0.6273, 0.8826], ["Al", 0.8177, 0.8311, 0.6659], ["B", 0.4971, 0.5502, 0.7693], ["Al", 0.4821, 0.6632, 0.6626], ["Al", 0.3253, 0.3292, 0.6647], ["O", 0.8655, 0.3896, 0.6994], ["Al", 0.6647, 0.3086, 0.7884], ["Al", 0.0635, 0.1337, 0.7832], ["N", 0.5341, 0.0061, 0.9592], ["N", 0.495, 0.002, 0.6534], ["Al", 0.6083, 0.4146, 0.9383], ["Al", 0.3712, 0.0021, 0.9494], ["O", 0.3195, 0.811, 0.7005], ["N", 0.8096, 0.8326, 0.7066], ["O", 0.2586, 0.9653, 0.8219], ["N", 0.8383, 0.7669, 0.9111], ["Al", 0.137, 0.5818, 0.8191], ["O", 0.4969, 0.8098, 0.8452], ["O", 0.6266, 0.3328, 0.6546], ["Al", 0.49, 0.1612, 0.6672], ["O", 0.8988, 0.0721, 0.8001], ["Al", 0.4871, 0.5231, 0.7201], ["O", 0.5199, 0.4994, 0.7952], ["O", 0.3173, 0.0098, 0.9137], ["N", 0.018, 0.5019, 0.8511], ["N", 0.1637, 0.3585, 0.9552], ["N", 0.5785, 0.5663, 0.8598], ["B", 0.9891, 0.2232, 0.7326], ["O", 0.525, 0.0663, 0.8385], ["Al", 0.6563, 0.8327, 0.7255], ["N", 0.0998, 0.2797, 0.7538], ["N", 0.2235, 0.6299, 0.7477], ["N", 0.3245, 0.1609, 0.6554], ["N", 0.8208, 0.6637, 0.6553], ["Al", 0.6218, 0.7558, 0.8466], ["Al", 0.105, 0.8395, 0.8014], ["Al", 0.0359, 0.1762, 0.9353], ["N", 0.1597, 0.8401, 0.7621], ["Al", 0.251, 0.2791, 0.7339], ["O", 0.0324, 0.9473, 0.8153], ["O", 0.1133, 0.4923, 0.696], ["N", 0.7652, 0.488, 0.8011], ["Al", 0.8623, 0.5017, 0.8382], ["N", 0.5761, 0.88, 0.9046], ["N", 0.3255, 0.1769, 0.7519], ["O", 0.0182, 0.3927, 0.9049]]}, "structure_after_r2scan": {"lattice_angstrom": [[9.567, 5.524, 0.0], [-9.567, 5.524, 0.0], [0.0, 0.0, 45.853]], "sites_fractional": [["Ga", 0.9938, 0.4983, 0.614], ["Ga", 0.1555, 0.8306, 0.6119], ["Ga", 0.9907, 0.9972, 0.6124], ["Ga", 0.1594, 0.3295, 0.6111], ["Ga", 0.3241, 0.6644, 0.6108], ["Ga", 0.3249, 0.1618, 0.6123], ["Ga", 0.4921, 0.4975, 0.6108], ["Ga", 0.6586, 0.8306, 0.6107], ["Ga", 0.4939, 0.9973, 0.6112], ["Ga", 0.6578, 0.3304, 0.6124], ["Ga", 0.8252, 0.6648, 0.6125], ["Ga", 0.8245, 0.1621, 0.6138], ["N", 0.1545, 0.6631, 0.5979], ["N", 0.3252, 0.9963, 0.5978], ["N", 0.1597, 0.1627, 0.5977], ["N", 0.3247, 0.4958, 0.5973], ["N", 0.4943, 0.8327, 0.5963], ["N", 0.4923, 0.3294, 0.5978], ["N", 0.6602, 0.663, 0.5972], ["N", 0.827, 0.9975, 0.5971], ["N", 0.6609, 0.1673, 0.5983], ["N", 0.8269, 0.4966, 0.5996], ["N", 0.9908, 0.8305, 0.5978], ["N", 0.9933, 0.333, 0.5996], ["Ga", 0.1648, 0.6662, 0.5555], ["Ga", 0.3325, 0.9996, 0.5554], ["Ga", 0.1658, 0.1658, 0.5553], ["Ga", 0.3323, 0.4995, 0.555], ["Ga", 0.4999, 0.8337, 0.5547], ["Ga", 0.499, 0.3326, 0.5553], ["Ga", 0.6663, 0.6667, 0.5551], ["Ga", 0.8329, 0.9998, 0.5553], ["Ga", 0.6664, 0.1668, 0.5557], ["Ga", 0.8328, 0.4997, 0.556], ["Ga", 0.9988, 0.8333, 0.5554], ["Ga", 0.9989, 0.3335, 0.556], ["N", 0.0, 0.5, 0.5413], ["N", 0.1667, 0.8333, 0.5413], ["N", 0.0, 0.0, 0.5413], ["N", 0.1667, 0.3333, 0.5413], ["N", 0.3333, 0.6667, 0.5413], ["N", 0.3333, 0.1667, 0.5413], ["N", 0.5, 0.5, 0.5413], ["N", 0.6667, 0.8333, 0.5413], ["N", 0.5, 0.0, 0.5413], ["N", 0.6667, 0.3333, 0.5413], ["N", 0.8333, 0.6667, 0.5413], ["N", 0.8333, 0.1667, 0.5413], ["Ga", 0.0, 0.5, 0.4986], ["Ga", 0.1667, 0.8333, 0.4986], ["Ga", 0.0, 0.0, 0.4986], ["Ga", 0.1667, 0.3333, 0.4986], ["Ga", 0.3333, 0.6667, 0.4986], ["Ga", 0.3333, 0.1667, 0.4986], ["Ga", 0.5, 0.5, 0.4986], ["Ga", 0.6667, 0.8333, 0.4986], ["Ga", 0.5, 0.0, 0.4986], ["Ga", 0.6667, 0.3333, 0.4986], ["Ga", 0.8333, 0.6667, 0.4986], ["Ga", 0.8333, 0.1667, 0.4986], ["N", 0.1667, 0.6667, 0.4847], ["N", 0.3333, 1.0, 0.4847], ["N", 0.1667, 0.1667, 0.4847], ["N", 0.3333, 0.5, 0.4847], ["N", 0.5, 0.8333, 0.4847], ["N", 0.5, 0.3333, 0.4847], ["N", 0.6667, 0.6667, 0.4847], ["N", 0.8333, 1.0, 0.4847], ["N", 0.6667, 0.1667, 0.4847], ["N", 0.8333, 0.5, 0.4847], ["N", 0.0, 0.8333, 0.4847], ["N", 1.0, 0.3333, 0.4847], ["Ga", 0.1667, 0.6667, 0.442], ["Ga", 0.3333, 1.0, 0.442], ["Ga", 0.1667, 0.1667, 0.442], ["Ga", 0.3333, 0.5, 0.442], ["Ga", 0.5, 0.8333, 0.442], ["Ga", 0.5, 0.3333, 0.442], ["Ga", 0.6667, 0.6667, 0.442], ["Ga", 0.8333, 1.0, 0.442], ["Ga", 0.6667, 0.1667, 0.442], ["Ga", 0.8333, 0.5, 0.442], ["Ga", 0.0, 0.8333, 0.442], ["Ga", 1.0, 0.3333, 0.442], ["N", 0.0, 0.5, 0.428], ["N", 0.1667, 0.8333, 0.428], ["N", 0.0, 0.0, 0.428], ["N", 0.1667, 0.3333, 0.428], ["N", 0.3333, 0.6667, 0.428], ["N", 0.3333, 0.1667, 0.428], ["N", 0.5, 0.5, 0.428], ["N", 0.6667, 0.8333, 0.428], ["N", 0.5, 0.0, 0.428], ["N", 0.6667, 0.3333, 0.428], ["N", 0.8333, 0.6667, 0.428], ["N", 0.8333, 0.1667, 0.428], ["Ga", 0.0, 0.5, 0.3853], ["Ga", 0.1667, 0.8333, 0.3853], ["Ga", 0.0, 0.0, 0.3853], ["Ga", 0.1667, 0.3333, 0.3853], ["Ga", 0.3333, 0.6667, 0.3853], ["Ga", 0.3333, 0.1667, 0.3853], ["Ga", 0.5, 0.5, 0.3853], ["Ga", 0.6667, 0.8333, 0.3853], ["Ga", 0.5, 0.0, 0.3853], ["Ga", 0.6667, 0.3333, 0.3853], ["Ga", 0.8333, 0.6667, 0.3853], ["Ga", 0.8333, 0.1667, 0.3853], ["N", 0.1667, 0.6667, 0.3714], ["N", 0.3333, 1.0, 0.3714], ["N", 0.1667, 0.1667, 0.3714], ["N", 0.3333, 0.5, 0.3714], ["N", 0.5, 0.8333, 0.3714], ["N", 0.5, 0.3333, 0.3714], ["N", 0.6667, 0.6667, 0.3714], ["N", 0.8333, 1.0, 0.3714], ["N", 0.6667, 0.1667, 0.3714], ["N", 0.8333, 0.5, 0.3714], ["N", 0.0, 0.8333, 0.3714], ["N", 1.0, 0.3333, 0.3714], ["H", 0.3333, 1.0, 0.3491], ["H", 0.1667, 0.1667, 0.3491], ["H", 0.3333, 0.5, 0.3491], ["H", 0.5, 0.8333, 0.3491], ["H", 0.6667, 0.6667, 0.3491], ["H", 0.6667, 0.1667, 0.3491], ["H", 0.8333, 0.5, 0.3491], ["H", 0.0, 0.8333, 0.3491], ["H", 1.0, 0.3333, 0.3491], ["Ga", 0.0039, 0.5085, 0.9991], ["Ga", 0.1795, 0.8386, 0.0023], ["Ga", 0.006, 0.0031, 0.0072], ["Ga", 0.1669, 0.3395, 0.9968], ["Ga", 0.3393, 0.6694, 0.9971], ["Ga", 0.3441, 0.1722, 0.9997], ["Ga", 0.511, 0.5068, 0.9977], ["Ga", 0.6709, 0.836, 0.0014], ["Ga", 0.5091, 0.0028, 0.0006], ["Ga", 0.6703, 0.3337, 0.0015], ["Ga", 0.8381, 0.6664, 0.0022], ["Ga", 0.8451, 0.179, 0.9985], ["N", 0.1749, 0.67, 0.0144], ["N", 0.3425, 0.006, 0.0153], ["N", 0.1734, 0.1728, 0.0125], ["N", 0.3398, 0.5021, 0.0119], ["N", 0.5036, 0.8331, 0.0143], ["N", 0.5062, 0.3407, 0.0142], ["N", 0.6733, 0.6713, 0.0147], ["N", 0.8388, 0.0053, 0.0136], ["N", 0.6742, 0.1693, 0.0148], ["N", 0.8363, 0.5011, 0.015], ["N", 0.0082, 0.8362, 0.0141], ["N", 0.0081, 0.3426, 0.0145], ["Ga", 0.168, 0.6657, 0.0565], ["Ga", 0.3353, 0.0012, 0.057], ["Ga", 0.1701, 0.1707, 0.0566], ["Ga", 0.3343, 0.5007, 0.0551], ["Ga", 0.4988, 0.8325, 0.0565], ["Ga", 0.5012, 0.3353, 0.0564], ["Ga", 0.6661, 0.6662, 0.0568], ["Ga", 0.832, 0.0012, 0.0571], ["Ga", 0.6676, 0.1669, 0.0567], ["Ga", 0.834, 0.4991, 0.057], ["Ga", 0.001, 0.8321, 0.0576], ["Ga", 0.0013, 0.3349, 0.0562], ["N", 0.0, 0.5, 0.0706], ["N", 0.1667, 0.8333, 0.0706], ["N", 0.0, 0.0, 0.0706], ["N", 0.1667, 0.3333, 0.0706], ["N", 0.3333, 0.6667, 0.0706], ["N", 0.3333, 0.1667, 0.0706], ["N", 0.5, 0.5, 0.0706], ["N", 0.6667, 0.8333, 0.0706], ["N", 0.5, 0.0, 0.0706], ["N", 0.6667, 0.3333, 0.0706], ["N", 0.8333, 0.6667, 0.0706], ["N", 0.8333, 0.1667, 0.0706], ["Ga", 0.0, 0.5, 0.1133], ["Ga", 0.1667, 0.8333, 0.1133], ["Ga", 0.0, 0.0, 0.1133], ["Ga", 0.1667, 0.3333, 0.1133], ["Ga", 0.3333, 0.6667, 0.1133], ["Ga", 0.3333, 0.1667, 0.1133], ["Ga", 0.5, 0.5, 0.1133], ["Ga", 0.6667, 0.8333, 0.1133], ["Ga", 0.5, 0.0, 0.1133], ["Ga", 0.6667, 0.3333, 0.1133], ["Ga", 0.8333, 0.6667, 0.1133], ["Ga", 0.8333, 0.1667, 0.1133], ["N", 0.1667, 0.6667, 0.1272], ["N", 0.3333, 1.0, 0.1272], ["N", 0.1667, 0.1667, 0.1272], ["N", 0.3333, 0.5, 0.1272], ["N", 0.5, 0.8333, 0.1272], ["N", 0.5, 0.3333, 0.1272], ["N", 0.6667, 0.6667, 0.1272], ["N", 0.8333, 1.0, 0.1272], ["N", 0.6667, 0.1667, 0.1272], ["N", 0.8333, 0.5, 0.1272], ["N", 0.0, 0.8333, 0.1272], ["N", 1.0, 0.3333, 0.1272], ["Ga", 0.1667, 0.6667, 0.1699], ["Ga", 0.3333, 1.0, 0.1699], ["Ga", 0.1667, 0.1667, 0.1699], ["Ga", 0.3333, 0.5, 0.1699], ["Ga", 0.5, 0.8333, 0.1699], ["Ga", 0.5, 0.3333, 0.1699], ["Ga", 0.6667, 0.6667, 0.1699], ["Ga", 0.8333, 1.0, 0.1699], ["Ga", 0.6667, 0.1667, 0.1699], ["Ga", 0.8333, 0.5, 0.1699], ["Ga", 0.0, 0.8333, 0.1699], ["Ga", 1.0, 0.3333, 0.1699], ["N", 0.0, 0.5, 0.1839], ["N", 0.1667, 0.8333, 0.1839], ["N", 0.0, 0.0, 0.1839], ["N", 0.1667, 0.3333, 0.1839], ["N", 0.3333, 0.6667, 0.1839], ["N", 0.3333, 0.1667, 0.1839], ["N", 0.5, 0.5, 0.1839], ["N", 0.6667, 0.8333, 0.1839], ["N", 0.5, 0.0, 0.1839], ["N", 0.6667, 0.3333, 0.1839], ["N", 0.8333, 0.6667, 0.1839], ["N", 0.8333, 0.1667, 0.1839], ["Ga", 0.0, 0.5, 0.2266], ["Ga", 0.1667, 0.8333, 0.2266], ["Ga", 0.0, 0.0, 0.2266], ["Ga", 0.1667, 0.3333, 0.2266], ["Ga", 0.3333, 0.6667, 0.2266], ["Ga", 0.3333, 0.1667, 0.2266], ["Ga", 0.5, 0.5, 0.2266], ["Ga", 0.6667, 0.8333, 0.2266], ["Ga", 0.5, 0.0, 0.2266], ["Ga", 0.6667, 0.3333, 0.2266], ["Ga", 0.8333, 0.6667, 0.2266], ["Ga", 0.8333, 0.1667, 0.2266], ["N", 0.1667, 0.6667, 0.2405], ["N", 0.3333, 1.0, 0.2405], ["N", 0.1667, 0.1667, 0.2405], ["N", 0.3333, 0.5, 0.2405], ["N", 0.5, 0.8333, 0.2405], ["N", 0.5, 0.3333, 0.2405], ["N", 0.6667, 0.6667, 0.2405], ["N", 0.8333, 1.0, 0.2405], ["N", 0.6667, 0.1667, 0.2405], ["N", 0.8333, 0.5, 0.2405], ["N", 0.0, 0.8333, 0.2405], ["N", 1.0, 0.3333, 0.2405], ["H", 0.3333, 1.0, 0.2628], ["H", 0.1667, 0.1667, 0.2628], ["H", 0.3333, 0.5, 0.2628], ["H", 0.5, 0.8333, 0.2628], ["H", 0.6667, 0.6667, 0.2628], ["H", 0.6667, 0.1667, 0.2628], ["H", 0.8333, 0.5, 0.2628], ["H", 0.0, 0.8333, 0.2628], ["H", 1.0, 0.3333, 0.2628], ["Al", 0.1798, 0.0005, 0.7445], ["B", 0.8859, 0.5466, 0.7865], ["O", 0.8324, 0.6723, 0.9624], ["Al", 0.4816, 0.2037, 0.8419], ["Al", 0.3711, 0.3049, 0.7879], ["Al", 0.2045, 0.4691, 0.7682], ["O", 0.0915, 0.9534, 0.8739], ["Al", 0.7091, 0.7071, 0.9435], ["Al", 0.6831, 0.1698, 0.9466], ["O", 0.1274, 0.9893, 0.7067], ["Al", 0.8108, 0.675, 0.7218], ["Al", 0.1778, 0.6853, 0.9445], ["N", 0.0213, 0.6465, 0.7962], ["N", 0.3407, 0.208, 0.8631], ["Al", 0.9857, 0.6799, 0.6705], ["O", 0.433, 0.638, 0.7021], ["Al", 0.6553, 0.9905, 0.6654], ["O", 0.493, 0.3031, 0.9078], ["Al", 0.6694, 0.3187, 0.8933], ["N", 0.9299, 0.0963, 0.9029], ["Al", 0.9074, 0.6336, 0.9297], ["N", 0.1516, 0.833, 0.6549], ["Al", 0.4693, 0.9558, 0.7156], ["Al", 0.7732, 0.0928, 0.7768], ["N", 0.9951, 0.1602, 0.7073], ["Al", 0.319, 0.8294, 0.6623], ["Al", 0.2643, 0.6323, 0.71], ["N", 0.5811, 0.667, 0.7507], ["O", 0.4827, 0.2482, 0.8042], ["N", 0.3627, 0.4477, 0.7565], ["O", 0.6772, 0.1838, 0.9095], ["Al", 0.8602, 0.9263, 0.825], ["Al", 0.5224, 0.8428, 0.9428], ["N", 0.6723, 0.3219, 0.8536], ["N", 0.2706, 0.6127, 0.8865], ["Al", 0.6467, 0.5005, 0.6674], ["O", 0.8979, 0.4948, 0.7574], ["N", 0.338, 0.43, 0.9042], ["Al", 0.3126, 0.8163, 0.7682], ["Al", 0.3108, 0.1575, 0.905], ["B", 0.3001, 0.5149, 0.8923], ["Al", 0.9726, 0.2499, 0.877], ["O", 0.8512, 0.2099, 0.7438], ["Al", 0.9267, 0.9301, 0.8899], ["O", 0.3441, 0.3592, 0.703], ["O", 0.8011, 0.1524, 0.8624], ["Al", 0.6965, 0.1731, 0.8377], ["N", 0.8577, 0.2042, 0.9581], ["N", 0.3306, 0.68, 0.6507], ["Al", 0.1785, 0.8665, 0.8899], ["N", 0.4823, 0.4963, 0.6531], ["O", 0.7353, 0.9321, 0.7583], ["O", 0.4817, 0.1207, 0.7051], ["O", 0.2904, 0.7605, 0.8061], ["Al", 0.0562, 0.6655, 0.7506], ["N", 0.5299, 0.5215, 0.9548], ["Al", 0.4393, 0.3983, 0.8762], ["Al", 0.7398, 0.7766, 0.7731], ["N", 0.7125, 0.7598, 0.8115], ["Al", 0.1531, 0.9968, 0.668], ["O", 0.6619, 0.3172, 0.961], ["Al", 0.3704, 0.8945, 0.8327], ["Al", 0.9829, 0.1594, 0.6675], ["O", 0.1043, 0.2903, 0.8513], ["Al", 0.4695, 0.1471, 0.7442], ["O", 0.6616, 0.823, 0.9606], ["O", 0.6127, 0.9408, 0.7037], ["N", 0.0831, 0.6984, 0.9103], ["O", 0.9796, 0.5205, 0.6575], ["Al", 0.7373, 0.0066, 0.8883], ["O", 0.9667, 0.6727, 0.7099], ["O", 0.2934, 0.8419, 0.8676], ["N", 0.649, 0.8214, 0.6529], ["O", 0.377, 0.1624, 0.9615], ["B", 0.1609, 0.3331, 0.8237], ["N", 0.786, 0.8981, 0.8621], ["Al", 0.8067, 0.3416, 0.7355], ["N", 0.987, 0.991, 0.6551], ["B", 0.9822, 0.4564, 0.6851], ["N", 0.7241, 0.1922, 0.7993], ["O", 0.1535, 0.2977, 0.6523], ["O", 0.2182, 0.8472, 0.9625], ["N", 0.2036, 0.2301, 0.8099], ["Al", 0.0817, 0.5574, 0.8856], ["N", 0.0101, 0.539, 0.9582], ["N", 0.3461, 0.6714, 0.9536], ["N", 0.1766, 0.4524, 0.8076], ["O", 0.846, 0.7146, 0.7586], ["Al", 0.9959, 0.3765, 0.9444], ["N", 0.4605, 0.9781, 0.754], ["O", 0.6427, 0.5319, 0.7063], ["O", 0.6387, 0.2921, 0.7505], ["O", 0.0299, 0.0132, 0.7553], ["Al", 0.677, 0.5805, 0.822], ["N", 0.82, 0.1417, 0.6541], ["Al", 0.4173, 0.7915, 0.8803], ["O", 0.8265, 0.6331, 0.8505], ["N", 0.7448, 0.4923, 0.9112], ["Al", 0.345, 0.4936, 0.943], ["O", 0.1687, 0.1224, 0.9258], ["Al", 0.1844, 0.0741, 0.8388], ["Al", 0.9683, 0.9906, 0.7182], ["Al", 0.7406, 0.6237, 0.8834], ["Al", 0.8134, 0.8298, 0.6663], ["B", 0.4935, 0.5514, 0.7695], ["Al", 0.4747, 0.6614, 0.6631], ["Al", 0.3205, 0.3279, 0.6654], ["O", 0.8595, 0.3838, 0.6997], ["Al", 0.6541, 0.302, 0.79], ["Al", 0.0574, 0.1387, 0.7833], ["N", 0.5222, 0.0012, 0.959], ["N", 0.4912, 0.0014, 0.6536], ["Al", 0.5926, 0.4039, 0.9391], ["Al", 0.3611, 0.0077, 0.9486], ["O", 0.318, 0.8111, 0.7009], ["N", 0.8054, 0.8315, 0.7071], ["O", 0.2531, 0.9665, 0.8225], ["N", 0.8306, 0.7634, 0.9114], ["Al", 0.1268, 0.583, 0.8184], ["O", 0.4887, 0.8057, 0.8451], ["O", 0.6223, 0.3328, 0.6547], ["Al", 0.4864, 0.1608, 0.6675], ["O", 0.8933, 0.072, 0.8007], ["Al", 0.4808, 0.5243, 0.7206], ["O", 0.5176, 0.4981, 0.7952], ["O", 0.3157, 0.0011, 0.9116], ["N", 0.0091, 0.5122, 0.8501], ["N", 0.1567, 0.3525, 0.9549], ["N", 0.5721, 0.5657, 0.8594], ["B", 0.9809, 0.2231, 0.733], ["O", 0.5119, 0.06, 0.8413], ["Al", 0.6547, 0.8349, 0.726], ["N", 0.0949, 0.282, 0.7537], ["N", 0.2176, 0.631, 0.7493], ["N", 0.3206, 0.1601, 0.6556], ["N", 0.8167, 0.6628, 0.6555], ["Al", 0.6152, 0.7542, 0.8466], ["Al", 0.1026, 0.842, 0.8007], ["Al", 0.0579, 0.1822, 0.9323], ["N", 0.1643, 0.8516, 0.762], ["Al", 0.2493, 0.2829, 0.7351], ["O", 0.0242, 0.9419, 0.816], ["O", 0.1091, 0.4923, 0.6962], ["N", 0.7602, 0.4823, 0.8028], ["Al", 0.8403, 0.4864, 0.8409], ["N", 0.5663, 0.8723, 0.9045], ["N", 0.3234, 0.1802, 0.7526], ["O", 0.008, 0.386, 0.9045]]}, "definitions": "The barrier for holes is the channel's valence edge less the insulator's, and that for electrons is the insulator's conduction edge less the channel's. By our own rule, the glass's valence edge passes over one filled level for every 20 anions, which in oxides usually puts it 0.2 to 0.7 eV under the highest, and with nitrogen can put it further. Its conduction edge passes over up to as many empty levels that are spread over fewer than ten atoms.", "run_times": ["r²SCAN and HSE06 on the channel's crystal (4 atoms): 11 s on 16 vCPUs (Intel Xeon).", "melt, quench and vibrations of the glass with PET-MAD, 6 runs (132 atoms): 3,416 to 4,299 s each on 4 vCPUs (AMD EPYC).", "r²SCAN relaxation of the glass in the DFT code, 6 runs (132 atoms): 157 to 301 s each on 16 vCPUs (AMD EPYC, Intel Xeon).", "levels of the glass in the DFT code, once with HSE06 and twice with dielectric-dependent PBE0, 6 runs (132 atoms): 135 to 300 s each on 16 vCPUs (AMD EPYC, Intel Xeon).", "melt and quench of the insulator on the channel with PET-MAD, 10 runs (316 atoms): 812 to 3,487 s each on 16 vCPUs (AMD EPYC, Intel Xeon).", "r²SCAN relaxation of the stack in the DFT code, 10 runs (406 atoms): 387 to 1,440 s each on 16 vCPUs (AMD EPYC, Intel Xeon)."]}